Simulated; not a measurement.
{"formula": "CoRuS4", "space_group": "P2_1/c", "property": "band gap", "method": {"name": "HSE06, without phonons or spin–orbit coupling", "program": "dft", "known_error": "In our tests on 44 magnetic insulators of 3d metals, HSE06 missed the measured gap, mostly an edge of absorption, by 0.7 eV on average, and was usually too wide."}, "notes": ["The least direct gap is taken within one spin.", "HSE06's band edges were sought on its k-mesh, at points where the ground state's bands lie at or near their edges, and where its own levels pointed to a narrower gap. So a place that symmetry doesn't fix is usually taken from those bands, and is only rough.", "HSE06 can open a false gap in a magnetic chalcogenide, pnictide or intermetallic compound of V, Cr, Fe, Co or Ni that is really a metal, or make a real gap far too wide: in one of our tests three times the measured one.", "Coordinates of k are in the reciprocal axes of the conventional cell.", "The remaining notes are on the crystal's structure and ground state.", "Without a U, r²SCAN can turn an insulating sulfide or selenide with moments into a metal, as r²SCAN did GaV₄S₈ in our tests, though most such metals had no gap in HSE06 either.", "r²SCAN can give a metal moments that are too large, or that the real one lacks, and can choose the wrong order."], "structure": {"cell": {"a": 6.531, "b": 4.563, "c": 6.607, "beta": 114.43}, "sites": [["Co", "2a", 0, 0, 0], ["Ru", "2d", 0.5, 0, 0.5], ["S", "4e", 0.189, 0.1888, 0.8154], ["S", "4e", 0.3046, 0.6959, 0.1954]], "relaxed_in": "r²SCAN", "starting_structure": "a calculated one from the Alexandria database"}, "values": {"band_gap_eV": 0.71, "gap_type": "indirect", "valence_top_at": "near k = (0, 0.33, 0)", "conduction_bottom_at": "zone-boundary point k = (0.5, 0, 0)", "least_direct_gap_eV": 1.17, "least_direct_gap_at": "near k = (0.53, 0, −0.13)"}, "ground_state": {"method": "r²SCAN", "program": "dft", "energy_above_hull_meV_per_atom": 30, "band_gap_eV": 0.0, "magnetic_order": "ferromagnetic"}, "notes_on_the_results": {"notes": ["Both edges belong to the majority spin.", "The structure was relaxed as a metal's, since r²SCAN leaves it no gap.", "The remaining notes are on the crystal's structure and ground state.", "Another structure of this formula, one from the Materials Project in space group P2_1/c too but with its atoms arranged differently, lies 15 meV per atom below the crystal."]}, "run_times": {"this_property": ["HSE06 single point with band energies, 2 runs (12 atoms, 90 k-points, bands at 10 k-points, spin-polarised): 61 to 64 s each on 16 vCPUs (AMD EPYC).", "PBEsol+U single point, 2 runs (12 atoms, 18 k-points, spin-polarised): 6 to 8 s each on 4 vCPUs (AMD EPYC).", "PBEsol+U search for the lowest filling of the orbitals (12 atoms, 18 k-points, spin-polarised, light settings): 7 s on 4 vCPUs (AMD EPYC).", "Together these used 35 vCPU-minutes."]}}